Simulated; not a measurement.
{"formula": "CaPd2As2", "space_group": "P4/mmm", "property": "plasma frequency and Fermi velocity", "method": {"name": "r²SCAN", "program": "The DFT code and BoltzTraP2 26.3.1", "known_error": "In our tests on 28 metals, its plasma frequencies missed the measured ones by 13% in the median and were mostly too high, most of all in the magnets Fe and FeSn, at 1.7 and 2.6 times the measured."}, "notes": ["BoltzTraP2 interpolated the bands from 500 irreducible k-points. The sums over the Fermi surface are at 300 K, without spin–orbit coupling. The plasma frequency is Drude's, unscreened. All electrons are taken to have one mean free path λ, which isn't calculated. Correlations that make electrons heavier are left out."], "values": {"plasma_frequency_eV": 4.71, "rms_fermi_velocity_1e5_m_per_s": 7.5, "resistivity_times_mean_free_path_1e-16_ohm_m2": 17.6, "lowest_plasma_frequency_eV": 4.65, "highest_plasma_frequency_eV": 4.84, "resistivity_times_mean_free_path_along_best_axis_1e-16_ohm_m2": 16.1, "resistivity_times_mean_free_path_along_worst_axis_1e-16_ohm_m2": 18.5}, "structure": {"cell": {"a": 4.206, "c": 5.424}, "sites": [["Ca", "1a", 0, 0, 0], ["Pd", "2e", 0, 0.5, 0.5], ["As", "2h", 0.5, 0.5, 0.2332]], "relaxed_in": "r²SCAN", "starting_structure": "a calculated one from the Alexandria database"}, "ground_state": {"method": "r²SCAN", "program": "dft", "energy_above_hull_meV_per_atom": 47, "magnetic_order": "none"}, "notes_on_the_results": {"notes": ["The plasma frequency is 4.65 eV in the ab plane and 4.84 along c, with a root mean square of 4.71. On their own k-mesh, these sums have 0.29 states per eV and atom at the Fermi level.", "The resistivity times λ is 18.5 × 10⁻¹⁶ Ω m² in the ab plane and 16.1 along c, with a harmonic mean of 17.6.", "The remaining notes are on the crystal's structure and ground state.", "Another structure of this formula, one from the Materials Project in space group I4/mmm, lies 31 meV per atom below the crystal."]}, "run_times": {"this_property": ["r²SCAN single point with band energies, 4 runs (5 atoms, 490 k-points): from 15 s (bands at 205 k-points) to 24 s (bands at 320 k-points) on 4 vCPUs (Intel Xeon), summing to 75 s.", "r²SCAN single point with band energies (5 atoms, 490 k-points, bands at 500 k-points): 9 s on 16 vCPUs (Intel Xeon).", "BoltzTraP2, band interpolation and Boltzmann transport, 3 runs (5 atoms, 4 bands): from 8 s (90 irreducible k-points) to 8 s (500 irreducible k-points) on 4 vCPUs (AMD EPYC), summing to 24 s.", "Together these used 9.0 vCPU-minutes."]}}